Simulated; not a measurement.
{"formula": "KSb(SO4)2", "space_group": "P2_1/c", "property": "Bader charges", "method": {"name": "r²SCAN, with Bader's analysis of the density", "program": "our DFT code", "known_error": "In our tests on over 100 crystals, our DFT code's and VASP's mean charges of an element differed by 0.01 e in the median, and by about 0.3 e at most, in perchlorates, where our DFT code's match a calculation with all the electrons."}, "notes": ["Sites are numbered by element in the order of the structure's list, and are given only where an element's atoms differ by 0.05 e or more.", "A Bader charge is not an oxidation state: in a salt it's usually smaller, and in an alloy it also counts how the atoms share the space.", "Our own script averages the atoms' charges, and gives any maximum of the density on a bond between two like atoms of a non-metal or metalloid to those atoms.", "The values leave out spin–orbit coupling.", "The remaining notes are on the crystal's structure and ground state.", "The gap in r²SCAN is typically 20 to 30% too narrow, by our tests."], "values": {"mean_charges_e": {"K": 0.91, "Sb": 2.14, "S": 4.04, "O": -1.39}, "charges_of_unlike_sites_e": {"O1": -1.41, "O2": -1.41, "O3": -1.4, "O4": -1.36, "O5": -1.39, "O6": -1.35, "O7": -1.41, "O8": -1.39}, "mean_basin_volumes_Å3": {"K": 19.5, "Sb": 19.0, "S": 3.6, "O": 15.8}}, "structure": {"cell": {"a": 10.673, "b": 7.284, "c": 8.863, "beta": 91.33}, "sites": [["K", "4e", 0.1106, 0.1652, 0.3161], ["Sb", "4e", 0.3718, 0.7153, 0.699], ["S", "4e", 0.1478, 0.6942, 0.4293], ["S", "4e", 0.3808, 0.2042, 0.0779], ["O", "4e", 0.0389, 0.6873, 0.9319], ["O", "4e", 0.1351, 0.5401, 0.3275], ["O", "4e", 0.1853, 0.635, 0.5862], ["O", "4e", 0.2607, 0.6849, 0.8819], ["O", "4e", 0.2647, 0.196, 0.5801], ["O", "4e", 0.381, 0.0625, 0.209], ["O", "4e", 0.4059, 0.1115, 0.9363], ["O", "4e", 0.4896, 0.1729, 0.6203]], "relaxed_in": "r²SCAN", "starting_structure": "a calculated one from the Materials Project"}, "ground_state": {"method": "r²SCAN", "program": "our DFT code", "energy_above_hull_meV_per_atom": 0, "magnetic_order": "none"}, "run_times": {"this_property": ["Our DFT code, r²SCAN single point with Bader charges (48 atoms, 75 k-points): 43 s on 16 vCPUs (AMD EPYC)."]}}